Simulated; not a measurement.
{"film": "amorphous Ga–Zn oxide (Ga:Zn = 5:1)", "defect": "an oxygen vacancy", "method": "Plane-wave PAW DFT in VASP 6.6.1, with the potentials In_d, Ga_d_GW, Zn, O and H, at 450 eV, in a periodic amorphous cell of about 72 metal atoms, made self-consistent at the one k-point (¼, ¼, ¼). Each run begins with a rough one in PBEsol, which in a charged cell gives a BRMIX warning, as it starts from neutral atoms. Every run is a single point at a structure that r²SCAN relaxed in our DFT code, in a cell that a learned potential had quenched. A defect's structure is a minimum from a search about one site. It needn't be the lowest there, nor its charge the stable one. The cell has one defect for about 100 O, and a uniform background cancels any charge. Its O are matched to the perfect film's by the least movement, which also names any vacant site, and a distance from the defect is from the nearest of that site and its H. The O K edge is the absorption of X-rays by one O's 1s electron, in the dipole approximation, as the mean of three polarisations. The cell is made self-consistent, without spin, with a whole 1s electron or half of one taken from that O and from the cell, in the meta-GGA r²SCAN or LAK. With that density held, the empty levels are found at four special k-points. A line's energy is its level, plus the cost in total energy of the whole hole in the same functional, plus one constant for each method, which puts crystalline ZnO's highest peak at 537.6 eV, the median of seven published spectra, which span 1.1 eV. Lines are Gaussians, 1 eV wide at half height, and there are no vibrations or excitations of a second electron. Everything is for 528 to 548 eV. The edge is where the cross-section first reaches 0.25 Mb, the mean energy is weighted by it, and a peak is a maximum that stands out by 3% of the highest. An initial-state shift is the depth of r²SCAN's 1s level with no hole, less the mean in the perfect cell. For that, the levels of the half of the atoms that lie furthest from the defect are aligned with the perfect cell's. The O is the hydroxyl's, or at a vacancy the one within 4 Å whose level the vacancy changes most, up or down. It's compared with the O at the same site of the perfect film. A film's spectrum would be the mean over all its O. The initial-state shifts aren't corrected for the charged defect's periodic images or background. In, Ga and Zn count as bonded to O within 2.65, 2.35 and 2.5 Å, and to H within 2.45, 2.2 and 2.25, and H to O within 1.3.", "film's_making": "The film is modelled by 8 cubic, periodic and stoichiometric cells of 174 atoms, with no surface and no hydrogen of their own. A learned potential cooled each from a melt, at 10 K/ps from 1,900 to 700 K, at no pressure. r²SCAN relaxed the cells to zero pressure, though a cube keeps a shear stress of about 1 GPa, and aged them: it put a vacancy (neutral, and +2) or a proton at each O, or a hydride beside each metal atom, relaxed, undid that and relaxed again, and kept any form that was over 0.04 eV lower with no O–O or metal–metal bond. A wider search can still find lower ones. A sputtered or ALD film isn't made so, and its structure may differ.", "known_errors": "At three sites in r²SCAN with a whole hole, a 3×3×3 mesh in place of the four k-points changed the cross-section by 1% on average, and moved the edge and peaks by at most 0.1 eV, though a faint peak can come or go. No larger cell was tried, and no second code has repeated a spectrum.", "lab_check": "Six measured peaks of crystalline β-Ga₂O₃, In₂O₃ and Mg(OH)₂ were compared with our nearest ones. On the scale that we had fixed beforehand, from the highest peaks of ZnO and MgO, r²SCAN's with a whole hole were 1.0 eV off on average, or 30% of the peaks' spacing, which misses our bar of 15%. That matched different peaks of MgO, so after seeing the spectra we set the scale here on ZnO alone. On it the miss is 0.5 eV (15%) with a whole hole in either functional, which is no fresh test. Half a hole does as well on the oxides, but gives no separate first peak in the hydroxide. The heights weren't checked, and we found no measured spectrum of a film like these or of a defect.", "series": "O K edges: oxygen vacancies in amorphous Ga–Zn oxide (Ga:Zn = 5:1)", "cell": {"name": "cell 6, site 142", "atoms_with_no_defect": "Ga60 Zn12 O102", "side_Å": 12.78, "film's_density_g/cm³": 5.2}, "charge": "+2", "metals_about_the_vacant_site_in_the_perfect_film": "Ga3", "atoms_within_4_Å_of_the_defect_or_described_below,_by_their_numbers_in_this_cell,_xyz_in_Å": "the vacant site: 0.00 0.00 0.00; Ga 15: 0.39 -1.66 -1.26; Ga 13: -1.28 2.18 -0.49; O 123: 0.84 -2.38 0.56; O 165: -2.50 0.83 -0.22; O 127: 0.78 -0.07 2.61; Ga 4: 1.83 -1.25 1.62; O 154: 2.06 -1.19 -1.58; Ga 8: -0.63 1.05 2.60; O 115: -0.85 2.47 1.34; O 162: 0.06 2.50 -1.62; O 98: -0.81 -0.98 -2.72; O 101: -1.06 -2.76 -1.08; O 82: 3.15 -0.36 0.67; O 132: -2.26 0.15 2.57; O 164: -1.93 -2.52 1.86; Ga 7: -1.05 -3.58 0.56; Ga 52: -3.54 0.88 1.47; Ga 5: -2.21 -2.20 -2.40", "about_this_form": ["The film doesn't go back once this defect is undone, so its changes include a lasting rearrangement."], "O": "atom 123", "is": "the most changed O within 4 Å", "neighbours_(and_how_many_O_each_metal_has)": "Ga at 1.84 Å (4 O), Ga at 2.01 Å (4 O), Zn at 2.05 Å (5 O), Ga at 2.23 Å (5 O)", "from_the_defect_Å": 2.58, "in_the_perfect_film": "Ga at 1.80 Å (4 O), Zn at 1.92 Å (4 O), Ga at 1.93 Å (5 O)", "moved_from_there_Å": 0.6, "initial-state_shift_in_r²SCAN_eV": 0.36, "of_which_the_change_from_the_perfect_film_eV": 0.89, "absorption_in_the_perfect_film": {"cross-section_in_Mb_at_every_0.5_eV_from_528_eV": {"r²SCAN, whole hole": "0.00 0.00 0.00 0.00 0.00 0.00 0.01 0.04 0.09 0.17 0.33 0.62 0.88 0.98 0.99 0.93 0.92 1.00 0.99 0.94 0.83 0.67 0.61 0.62 0.62 0.60 0.56 0.50 0.44 0.41 0.44 0.51 0.54 0.49 0.41 0.36 0.35 0.35 0.34 0.32 0.31", "r²SCAN, half a hole": "0.00 0.00 0.00 0.00 0.00 0.01 0.03 0.06 0.09 0.16 0.28 0.45 0.65 0.81 0.84 0.87 0.99 1.17 1.22 1.11 0.95 0.82 0.80 0.77 0.74 0.74 0.76 0.71 0.60 0.54 0.61 0.68 0.68 0.59 0.50 0.46 0.43 0.41 0.38 0.36 0.36", "LAK, whole hole": "0.00 0.00 0.00 0.00 0.00 0.00 0.01 0.04 0.09 0.18 0.35 0.63 0.88 0.99 0.99 0.91 0.90 0.94 0.92 0.89 0.79 0.64 0.59 0.60 0.59 0.56 0.51 0.48 0.44 0.41 0.44 0.50 0.52 0.48 0.41 0.36 0.35 0.34 0.34 0.32 0.31"}, "peaks_in_eV_(and_Mb)": {"r²SCAN, whole hole": "534.8 (0.99), 536.7 (1.00), 543.9 (0.54)", "r²SCAN, half a hole": "536.8 (1.23), 543.7 (0.69)", "LAK, whole hole": "534.7 (1.01), 536.5 (0.94), 543.9 (0.52)"}, "edge_eV": {"r²SCAN, whole hole": 532.8, "r²SCAN, half a hole": 532.89, "LAK, whole hole": 532.75}, "mean_energy_eV": {"r²SCAN, whole hole": 539.0, "r²SCAN, half a hole": 539.47, "LAK, whole hole": 538.97}}, "absorption_with_the_defect": {"cross-section_in_Mb_at_every_0.5_eV_from_528_eV": {"r²SCAN, whole hole": "0.00 0.00 0.00 0.00 0.00 0.00 0.01 0.05 0.15 0.36 0.63 0.82 0.96 1.06 1.02 0.88 0.77 0.74 0.75 0.85 0.83 0.74 0.75 0.75 0.65 0.57 0.56 0.53 0.49 0.47 0.44 0.38 0.35 0.34 0.34 0.33 0.31 0.29 0.29 0.31 0.32", "r²SCAN, half a hole": "0.00 0.00 0.00 0.00 0.00 0.00 0.02 0.07 0.19 0.39 0.57 0.63 0.77 0.96 1.06 1.02 0.95 0.87 0.91 0.99 0.94 0.87 0.92 0.92 0.84 0.81 0.77 0.69 0.68 0.65 0.55 0.49 0.45 0.43 0.43 0.39 0.35 0.33 0.35 0.36 0.35", "LAK, whole hole": "0.00 0.00 0.00 0.00 0.00 0.00 0.03 0.10 0.22 0.43 0.62 0.75 0.89 1.00 0.97 0.86 0.79 0.74 0.73 0.82 0.78 0.71 0.72 0.70 0.59 0.52 0.52 0.50 0.48 0.47 0.44 0.38 0.36 0.36 0.34 0.31 0.30 0.28 0.29 0.30 0.30"}, "peaks_in_eV_(and_Mb)": {"r²SCAN, whole hole": "534.6 (1.06), 537.7 (0.87)", "r²SCAN, half a hole": "535.0 (1.06), 537.5 (1.00), 539.3 (0.94)", "LAK, whole hole": "534.6 (1.00), 537.6 (0.83)"}, "edge_eV": {"r²SCAN, whole hole": 532.27, "r²SCAN, half a hole": 532.17, "LAK, whole hole": 532.09}, "mean_energy_eV": {"r²SCAN, whole hole": 538.61, "r²SCAN, half a hole": 538.98, "LAK, whole hole": 538.56}}, "change_from_the_perfect_film_eV": {"edge": {"r²SCAN, whole hole": -0.53, "r²SCAN, half a hole": -0.72, "LAK, whole hole": -0.67}, "mean energy": {"r²SCAN, whole hole": -0.39, "r²SCAN, half a hole": -0.49, "LAK, whole hole": -0.41}}, "run_times": ["r²SCAN ground state, with core levels and field gradients, in VASP, 2 runs (173 to 174 atoms): 408 to 715 s each on 16 vCPUs (AMD EPYC, Intel Xeon).", "r²SCAN single point with a core hole, and its absorption at that density, in VASP, 2 runs (173 to 174 atoms): 1,478 to 1,748 s each on 16 vCPUs (AMD EPYC).", "r²SCAN single point with half a core hole, and its absorption at that density, in VASP, 2 runs (173 to 174 atoms): 1,096 to 1,588 s each on 16 vCPUs (AMD EPYC, Intel Xeon).", "LAK single point with a core hole, and its absorption at that density, in VASP, 2 runs (173 to 174 atoms): 1,720 to 1,978 s each on 16 vCPUs (AMD EPYC, Intel Xeon).", "LAK ground state, with core levels and field gradients, in VASP, 2 runs (173 to 174 atoms): 445 to 816 s each on 16 vCPUs (AMD EPYC)."]}